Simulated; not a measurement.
{"material": "amorphous SiO₂/largely crystalline HfO₂ with an oxide layer of 75% Pb and 25% V", "family": "dipole layers between amorphous silica and largely crystalline hafnia", "design": {"dopant": "Pb", "codopant": "V", "share": 25}, "added_cations_1e14_per_cm2": {"Pb": 5.44, "V": 1.81}, "method": "Learned potentials made this structure. NEP89 quenched the two films, and PET-MAD relaxed them, and then, with every mass set to 25 u, melted the middle of the stack at 5000 K, held it at 3200 K for 4.5 ps, cooled it to 1400 K in 9 ps and then to 100 K, and relaxed it. r²SCAN at 500 eV (PAW, Γ point, dipole correction) then relaxed it for up to 12 steps, towards 0.12 eV/Å. Atoms tagged 0 stayed where the potentials put them, and those tagged 2 moved as one body. The undoped stacks' and crystalline oxides' values were calculated beforehand in the DFT code, with the same PAW files. A threshold shift is the vacuum step of a blank, which is the same stack with a layer of HfO₂, less this stack's.", "check_against_measurements": "This method missed its check: for six elements, differences between mean shifts were 0.32 V off, where 0.25 was allowed and predicting no change gives 0.44. That supports a large change's direction, and not its size. The other quantities are unchecked. No measured shift was compared for Pb. No measured shift was compared for V.", "limits": "There is no silicon channel, gate metal or fixed charge, and the layer was put at the interface by hand. The potentials have no explicit long-range electrostatics. PET-MAD's energies favour large dipoles more than r²SCAN's do, so it probably exaggerates differences between layers. The slab's free faces can set its gap. The melt's height is fixed by an assumed volume for each oxide, which the added thickness mostly repeats.", "note": "This is one small glass. Its step scatters from glass to glass by 0.6 to 1.2 V, depending on the layer, so only the mean of many is a prediction. A state's shares are as the DFT code divides it among the atoms, and another division would give other shares.", "zero_of_the_shifts": "The blank only adds HfO₂ to HfO₂, which should shift nothing, yet its vacuum step lies 0.26 ± 0.05 V from that of the stack with no layer, for an unknown cause. So the zero of these shifts is unsure by about that much, and those from the blank were mostly more negative than the measured ones.", "threshold_shift_of_all_cells_V": {"mean": -0.784, "standard_error": 0.07, "cells": 127, "mean_from_the_stack_with_no_layer": -0.523}, "r2SCAN": {"vacuum_step_hafnia_less_silica_eV": 0.043, "slab_gap_eV": 2.698, "highest_filled_state_shares": {"O": 0.96, "Si": 0.0, "Hf": 0.04, "Pb": 0.0, "V": 0.0}, "lowest_empty_state_shares": {"O": 0.27, "Si": 0.0, "Hf": 0.01, "Pb": 0.13, "V": 0.59}, "threshold_shift_V": -1.041, "largest_force_left_eV_per_angstrom": 0.1, "dopants": {"Pb": {"effective_coordination_number": 3.88, "oxygen_bond_angstrom": 2.415, "share_of_its_oxygens_on_Si": 0.35, "share_of_its_oxygens_on_Hf": 0.45}, "V": {"effective_coordination_number": 3.9, "oxygen_bond_angstrom": 1.702, "share_of_its_oxygens_on_Si": 0.12, "share_of_its_oxygens_on_Hf": 0.25}}, "Si_O_Si_bridges": 45, "oxygens_on_one_Si": 6, "O_O_bonds": 0}, "structure_from_the_learned_potentials": {"cell_angstrom": [10.5, 10.5, 30.0], "elements": "O O Si Si Si Si O Si O O O Si O O O O O O O O Si Si Si Si O O O O O O O Si O O O O O O Si O Si O O O Si Si Si Si O O Si Si Si O O O Si O O O O O O Si Si Si O O O O O O Hf O O O Hf O Hf O O Hf Hf O Hf O O O O Hf O Hf Hf O O O O O O O O O O O O O O O O Hf O O Hf Hf O Hf O O O O Hf Hf Hf O Hf Hf Hf Hf O O O O O O Hf O O O O Hf Hf O O Hf Pb O Pb O Pb Pb Pb O O O O V O O V O Pb O O", "tags": "0100001111100111010100100100001000100110110110111110111110110001001100001121112222212221222111221122212121111112122221121212122112112221121121211111111111111111111", "positions_angstrom": [[1.488, 1.186, 7.089], [3.474, 1.179, 10.36], [5.208, 3.607, 6.433], [2.001, 6.512, 8.654], [0.108, 1.765, 7.783], [2.524, 10.424, 6.863], [8.98, 2.586, 11.14], [6.11, 1.502, 15.426], [3.188, 2.801, 12.487], [2.964, 0.319, 12.886], [5.523, 1.738, 16.94], [10.142, 4.735, 8.083], [2.964, 9.984, 8.382], [8.367, 7.247, 12.907], [4.952, 9.154, 12.746], [6.771, 3.959, 10.139], [0.076, 7.246, 5.289], [5.368, 7.001, 11.481], [6.92, 10.474, 6.302], [3.378, 9.056, 14.868], [5.449, 0.636, 6.635], [6.545, 5.991, 6.575], [4.137, 3.393, 13.694], [3.738, 6.014, 6.298], [5.057, 3.62, 8.049], [4.484, 5.038, 10.165], [7.717, 6.801, 5.819], [5.443, 2.107, 5.956], [2.614, 6.814, 5.465], [1.752, 9.341, 5.931], [2.179, 7.227, 10.071], [5.653, 4.68, 9.113], [9.348, 0.839, 7.274], [1.266, 7.563, 7.658], [7.023, 9.149, 11.042], [9.539, 5.99, 7.263], [3.376, 6.123, 7.883], [2.36, 8.39, 12.457], [8.351, 3.97, 10.506], [9.103, 8.836, 6.404], [3.405, 9.333, 13.294], [0.223, 1.736, 9.353], [10.342, 3.314, 7.303], [5.223, 2.278, 14.256], [4.464, 5.634, 11.676], [9.23, 7.217, 6.219], [2.636, 1.439, 11.786], [5.499, 8.634, 11.312], [2.934, 5.898, 12.131], [9.065, 4.34, 9.156], [10.1, 1.412, 10.791], [4.172, 0.146, 9.26], [1.916, 7.068, 11.665], [7.562, 2.23, 15.263], [8.72, 5.23, 11.483], [0.369, 6.703, 11.936], [9.268, 6.806, 11.661], [7.96, 9.428, 8.499], [0.979, 1.437, 11.663], [4.67, 9.338, 10.122], [6.523, 4.466, 6.007], [3.907, 4.44, 5.87], [3.986, 0.092, 6.116], [8.347, 9.242, 10.09], [1.427, 7.761, 6.041], [8.323, 10.082, 7.072], [5.009, 4.604, 12.843], [3.409, 3.965, 15.002], [5.176, 6.732, 6.108], [1.083, 5.178, 8.694], [6.45, 5.825, 8.225], [5.37, 0.556, 8.255], [7.506, 3.854, 20.582], [3.832, 2.676, 18.864], [7.518, 4.414, 22.888], [0.674, 10.491, 19.07], [5.794, 1.351, 19.195], [5.742, 0.128, 20.975], [7.519, 8.195, 24.267], [0.523, 6.948, 22.686], [4.018, 4.42, 22.898], [5.769, 5.53, 23.172], [4.017, 8.198, 24.273], [0.388, 7.856, 19.038], [5.769, 0.286, 23.18], [0.518, 4.419, 22.898], [9.268, 1.649, 24.66], [5.778, 8.144, 20.983], [2.267, 1.654, 24.667], [4.018, 2.95, 24.291], [5.769, 1.651, 24.658], [0.5, 9.189, 20.624], [7.507, 9.26, 20.591], [2.092, 6.889, 17.27], [2.269, 9.346, 24.704], [2.268, 4.098, 24.711], [2.306, 5.316, 21.02], [7.074, 6.696, 15.59], [9.265, 4.094, 24.709], [0.521, 9.673, 22.888], [4.011, 1.701, 22.704], [4.076, 5.338, 19.086], [2.267, 6.904, 24.651], [3.974, 0.107, 19.043], [7.517, 1.696, 22.702], [9.29, 5.296, 21.044], [7.444, 0.051, 19.05], [0.603, 2.524, 19.033], [5.708, 5.271, 21.108], [5.795, 6.651, 19.626], [4.188, 7.836, 19.04], [4.006, 6.949, 22.687], [9.265, 1.365, 19.253], [0.52, 8.196, 24.272], [5.77, 9.342, 24.699], [2.268, 0.292, 23.185], [7.518, 9.669, 22.881], [2.283, 8.14, 20.684], [10.164, 3.139, 15.454], [4.017, 9.673, 22.888], [2.264, 1.372, 19.502], [0.518, 2.949, 24.292], [3.975, 3.962, 20.599], [9.27, 6.899, 24.639], [0.539, 3.925, 20.604], [9.268, 5.53, 23.171], [2.268, 5.536, 23.176], [4.043, 9.242, 20.574], [9.231, 8.134, 20.868], [5.772, 4.096, 24.71], [9.285, 0.109, 20.962], [7.419, 5.306, 19.213], [5.767, 6.902, 24.638], [0.52, 1.701, 22.705], [7.518, 2.947, 24.288], [2.295, 0.086, 21.081], [9.285, 2.846, 20.732], [9.267, 9.339, 24.697], [7.45, 7.789, 19.099], [9.192, 6.607, 19.474], [9.27, 0.286, 23.181], [7.533, 2.536, 18.982], [7.517, 6.942, 22.684], [2.316, 6.652, 19.267], [7.634, 5.157, 13.81], [9.096, 7.804, 10.358], [0.803, 4.919, 16.632], [2.287, 2.822, 20.912], [0.913, 8.87, 16.968], [5.042, 8.792, 16.261], [8.172, 9.586, 13.866], [5.699, 2.813, 20.635], [9.762, 0.615, 14.518], [9.399, 1.127, 17.222], [9.284, 10.474, 10.701], [9.272, 1.77, 15.64], [9.329, 6.314, 17.426], [0.59, 5.283, 19.118], [8.746, 6.908, 15.929], [6.258, 10.401, 15.189], [4.654, 3.953, 16.972], [9.229, 8.542, 15.736], [9.615, 5.874, 14.901]]}, "structure_after_r2SCAN": {"cell_angstrom": [10.5, 10.5, 30.0], "elements": "O O Si Si Si Si O Si O O O Si O O O O O O O O Si Si Si Si O O O O O O O Si O O O O O O Si O Si O O O Si Si Si Si O O Si Si Si O O O Si O O O O O O Si Si Si O O O O O O Hf O O O Hf O Hf O O Hf Hf O Hf O O O O Hf O Hf Hf O O O O O O O O O O O O O O O O Hf O O Hf Hf O Hf O O O O Hf Hf Hf O Hf Hf Hf Hf O O O O O O Hf O O O O Hf Hf O O Hf Pb O Pb O Pb Pb Pb O O O O V O O V O Pb O O", "tags": "0100001111100111010100100100001000100110110110111110111110110001001100001121112222212221222111221122212121111112122221121212122112112221121121211111111111111111111", "positions_angstrom": [[1.488, 1.186, 7.089], [3.481, 1.243, 10.288], [5.208, 3.607, 6.433], [2.001, 6.512, 8.654], [0.108, 1.765, 7.783], [2.524, 10.424, 6.863], [8.981, 2.642, 11.142], [6.134, 1.864, 15.234], [3.123, 2.95, 12.352], [3.044, 0.441, 12.792], [5.595, 2.284, 16.708], [10.142, 4.735, 8.083], [2.964, 9.984, 8.382], [8.367, 7.441, 12.777], [4.989, 9.19, 12.741], [6.77, 3.99, 10.15], [0.076, 7.246, 5.289], [5.416, 7.053, 11.422], [6.92, 10.474, 6.302], [3.382, 9.274, 14.818], [5.449, 0.636, 6.635], [6.545, 5.991, 6.575], [4.091, 3.526, 13.554], [3.738, 6.014, 6.298], [5.057, 3.62, 8.049], [4.471, 5.092, 10.125], [7.717, 6.801, 5.819], [5.443, 2.107, 5.956], [2.614, 6.814, 5.465], [1.752, 9.341, 5.931], [2.195, 7.263, 10.047], [5.653, 4.68, 9.113], [9.348, 0.839, 7.274], [1.266, 7.563, 7.658], [7.032, 9.204, 10.992], [9.539, 5.99, 7.263], [3.376, 6.123, 7.883], [2.371, 8.51, 12.41], [8.354, 4.031, 10.523], [9.103, 8.836, 6.404], [3.431, 9.455, 13.234], [0.195, 1.76, 9.349], [10.342, 3.314, 7.303], [5.121, 2.354, 14.04], [4.483, 5.717, 11.622], [9.23, 7.217, 6.219], [2.641, 1.54, 11.704], [5.529, 8.678, 11.302], [2.975, 6.017, 12.123], [9.054, 4.364, 9.153], [10.091, 1.462, 10.801], [4.172, 0.146, 9.26], [1.935, 7.162, 11.648], [7.498, 2.718, 14.922], [8.734, 5.314, 11.467], [0.393, 6.785, 11.9], [9.294, 6.894, 11.611], [7.96, 9.428, 8.499], [0.992, 1.473, 11.624], [4.652, 9.364, 10.141], [6.523, 4.466, 6.007], [3.907, 4.44, 5.87], [3.986, 0.092, 6.116], [8.371, 9.275, 10.074], [1.427, 7.761, 6.041], [8.323, 10.082, 7.072], [5.038, 4.683, 12.75], [3.398, 4.157, 14.852], [5.176, 6.732, 6.108], [1.083, 5.178, 8.694], [6.45, 5.825, 8.225], [5.37, 0.556, 8.255], [7.595, 4.604, 20.209], [3.866, 3.471, 18.442], [7.611, 5.214, 22.502], [0.76, 11.266, 18.691], [5.92, 2.054, 18.854], [5.857, 0.87, 20.61], [7.612, 8.994, 23.881], [0.616, 7.748, 22.299], [4.112, 5.219, 22.511], [5.862, 6.33, 22.785], [4.11, 8.997, 23.886], [0.53, 8.592, 18.669], [5.862, 1.086, 22.793], [0.612, 5.218, 22.511], [9.361, 2.448, 24.274], [5.856, 8.891, 20.584], [2.36, 2.453, 24.281], [4.111, 3.749, 23.905], [5.862, 2.45, 24.271], [0.61, 9.966, 20.241], [7.611, 10.0, 20.234], [2.141, 7.39, 16.888], [2.362, 10.146, 24.318], [2.361, 4.898, 24.324], [2.414, 6.086, 20.634], [7.216, 7.321, 15.378], [9.358, 4.894, 24.323], [0.614, 10.472, 22.501], [4.104, 2.5, 22.318], [4.192, 6.096, 18.704], [2.36, 7.703, 24.264], [4.064, 0.884, 18.719], [7.61, 2.496, 22.316], [9.373, 6.042, 20.679], [7.559, 0.787, 18.686], [0.678, 3.304, 18.638], [5.8, 6.032, 20.723], [5.891, 7.396, 19.249], [4.259, 8.609, 18.621], [4.1, 7.748, 22.3], [9.367, 2.114, 18.871], [0.613, 8.996, 23.886], [5.864, 10.142, 24.313], [2.362, 1.092, 22.799], [7.612, 10.468, 22.495], [2.389, 8.894, 20.312], [10.043, 3.752, 14.88], [4.11, 10.473, 22.501], [2.343, 2.126, 19.109], [0.611, 3.749, 23.906], [4.068, 4.722, 20.228], [9.363, 7.698, 24.253], [0.614, 4.65, 20.271], [9.362, 6.329, 22.785], [2.361, 6.336, 22.79], [4.125, 10.001, 20.216], [9.349, 8.897, 20.495], [5.865, 4.895, 24.324], [9.382, 0.873, 20.579], [7.521, 6.06, 18.848], [5.86, 7.701, 24.252], [0.613, 2.5, 22.318], [7.611, 3.747, 23.902], [2.372, 0.85, 20.698], [9.371, 3.588, 20.354], [9.36, 10.139, 24.311], [7.557, 8.541, 18.737], [9.296, 7.365, 19.14], [9.363, 1.086, 22.794], [7.636, 3.285, 18.608], [7.61, 7.742, 22.297], [2.394, 7.372, 18.928], [7.691, 5.461, 13.861], [9.144, 7.849, 10.272], [0.884, 5.434, 16.423], [2.381, 3.574, 20.52], [1.164, 9.443, 16.519], [5.208, 9.009, 16.088], [8.17, 10.029, 13.655], [5.771, 3.573, 20.225], [9.665, 1.164, 14.049], [9.496, 1.852, 16.804], [9.276, 10.521, 10.698], [9.254, 2.354, 15.191], [9.468, 7.006, 17.119], [0.666, 6.018, 18.802], [8.919, 7.493, 15.6], [6.408, 10.766, 15.143], [4.77, 4.548, 16.65], [9.516, 9.083, 15.313], [9.735, 6.324, 14.692]]}, "run_times": ["melt and quench of 2 cells with the learned potential PET-MAD, 64 runs (163 atoms): 3,244 to 5,828 s each on 4 vCPUs (AMD EPYC, Intel Xeon).", "r²SCAN relaxation, 127 runs (163 atoms): 108 to 819 s each on 16 vCPUs (AMD EPYC, Intel Xeon).", "HSE06 single point, 4 runs (163 atoms): 756 to 891 s each on 16 vCPUs (AMD EPYC)."]}